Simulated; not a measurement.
{"formula": "RbY(SeO4)2", "space_group": "P-3m1", "property": "orbital make-up of the electronic states", "method": {"name": "r²SCAN, with Löwdin's projections of the states", "program": "our DFT code", "known_error": "In our tests on 61 crystals, our DFT code and VASP agreed within 0.05 eV on a centre and 1 point on a share nine times in ten, but another choice of orbitals often changes a share by 10 to 60% of itself, and typically moves a centre by 0.1 eV, or by 0.3 for an early metal's d and 0.7 for a metal's p."}, "notes": ["Our DFT code projects the states on free atoms' orbitals, made orthogonal by Löwdin's method, and our own script averages over energy, so counts and shares are approximate.", "A shell's centre is the mean energy of the middle 80% of its filled states, over all its element's atoms, and its marks are the means around their 10% and 90% points. Its count includes its share of the bonds, so a formally empty shell has one too.", "What a shell has below the lowest energy that is counted, as in the 2s bands of N, O and F, is left out, so its count can be short.", "Energies are from the valence-band top, and states are counted down to −12 eV, or −17 for Rb 4p. A shell may have gaps between its marks, so its centre is a mean and needn't be a level. Weight in a distant band can pull a mark far out, and the centre too.", "The shares of the highest filled and the lowest empty state are means over any states that are degenerate with them. Those within 0.3 eV can differ, since a flatter band nearby can outweigh that state.", "The d shell of Y is wide enough to take in part of the neighbours' states, so its weight in the filled states can be too high.", "These states are calculated without spin–orbit coupling, which would split Rb 4p and Se 4p.", "The remaining notes are on the crystal's structure and ground state.", "The gap in r²SCAN is typically 20 to 30% too narrow, by our tests."], "caution": "Some of these results are doubtful; see the notes after them.", "structure": {"cell": {"a": 5.67, "c": 8.031}, "sites": [["Rb", "1a", 0, 0, 0], ["Y", "1b", 0, 0, 0.5], ["Se", "2d", "1/3", "2/3", 0.2532], ["O", "2d", "1/3", "2/3", 0.0527], ["O", "6i", 0.1766, 0.8234, 0.3265]], "relaxed_in": "r²SCAN", "starting_structure": "a calculated one, made by putting other elements into a structure from the Materials Project or the Crystallography Open Database and relaxing it with the learned potential PET-OMat"}, "values": {"filled_shells": {"Rb 4p": {"electrons_per_atom": 6.0, "centre_eV": -7.75, "lower_mark_eV": -7.8, "upper_mark_eV": -7.7}, "Y 4d": {"electrons_per_atom": 1.2, "centre_eV": -3.25, "lower_mark_eV": -7.7, "upper_mark_eV": -1.0}, "Se 4p": {"electrons_per_atom": 1.4, "centre_eV": -5.13, "lower_mark_eV": -5.8, "upper_mark_eV": -3.2}, "O 2p": {"electrons_per_atom": 4.9, "centre_eV": -1.91, "lower_mark_eV": -5.7, "upper_mark_eV": -0.2}}, "shares_within_0.3_eV_of_the_valence_band_top_percent": {"O 2p": 98, "the rest": 1}, "shares_within_0.3_eV_of_the_conduction_band_bottom_percent": {"O 2p": 27, "Y 4d": 6, "Se 4p": 2, "the rest": 65}, "shares_of_the_highest_filled_state_percent": {"O 2p": 98, "the rest": 1}, "shares_of_the_lowest_empty_state_percent": {"O 2p": 24, "Y 4d": 6, "Se 4p": 2, "the rest": 68}}, "ground_state": {"method": "r²SCAN", "program": "our DFT code", "energy_above_hull_meV_per_atom": 22, "magnetic_order": "none"}, "notes_on_the_results": {"notes": ["The highest energy at which Rb 4p holds most of the states is −7.68 eV, and the next band begins 1.80 eV above that.", "The rest of the states lies in shells that aren't named, such as most elements' outer s, or in no orbital, as between the atoms. At the conduction-band bottom it is so large that the named shells are a poor description. Most metals' empty p shells aren't projected on, so their neighbours' counts and shares take in part of that weight.", "The remaining notes are on the crystal's structure and ground state.", "The crystal lies 22 meV per atom above another structure of this formula, one built by analogy with a form of RbLuS₂O₈, in space group P2/c."]}, "run_times": {"this_property": ["Our DFT code, r²SCAN single point with density of states (12 atoms, 75 k-points, 847-point k-mesh for the density of states): 13 s on 16 vCPUs (Intel Xeon)."]}}